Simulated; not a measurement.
{"formula": "Ca2NiRh3Si4", "space_group": "P-4m2", "property": "plasma frequency and Fermi velocity", "method": {"name": "r²SCAN", "program": "The DFT code and BoltzTraP2 26.3.1", "known_error": "In our tests on 28 metals, its plasma frequencies missed the measured ones by 13% in the median and were mostly too high, most of all in the magnets Fe and FeSn, at 1.7 and 2.6 times the measured."}, "notes": ["BoltzTraP2 interpolated the bands from 455 irreducible k-points. The sums over the Fermi surface are at 300 K, without spin–orbit coupling. The plasma frequency is Drude's, unscreened. All electrons are taken to have one mean free path λ, which isn't calculated. Correlations that make electrons heavier are left out.", "These are the figures of the magnetic order that is given, and can change much with that order."], "caution": "The crystal's structure or ground state is in some doubt; see the notes after the results.", "structure": {"cell": {"a": 4.047, "c": 9.95}, "sites": [["Ca", "2g", 0, 0.5, 0.2491], ["Ni", "1a", 0, 0, 0], ["Rh", "1b", 0.5, 0.5, 0], ["Rh", "2g", 0, 0.5, 0.6303], ["Si", "1c", 0.5, 0.5, 0.5], ["Si", "1d", 0, 0, 0.5], ["Si", "2g", 0, 0.5, 0.8767]], "relaxed_in": "r²SCAN", "starting_structure": "a calculated one from the Alexandria database"}, "values": {"plasma_frequency_eV": 3.93, "rms_fermi_velocity_1e5_m_per_s": 4.08, "resistivity_times_mean_free_path_1e-16_ohm_m2": 14.1, "lowest_plasma_frequency_eV": 2.33, "highest_plasma_frequency_eV": 4.53, "resistivity_times_mean_free_path_along_best_axis_1e-16_ohm_m2": 10.8, "resistivity_times_mean_free_path_along_worst_axis_1e-16_ohm_m2": 36.5}, "ground_state": {"method": "r²SCAN", "program": "dft", "energy_above_hull_meV_per_atom": 108, "magnetic_order": "antiferromagnetic", "kind_of_order_is_decided_in_this_method": false}, "notes_on_the_results": {"notes": ["The plasma frequency is 4.53 eV in the ab plane and 2.33 along c, with a root mean square of 3.93. On their own k-mesh, these sums have 0.58 states per eV and atom at the Fermi level.", "The resistivity times λ is 10.8 × 10⁻¹⁶ Ω m² in the ab plane and 36.5 along c, with a harmonic mean of 14.1.", "The remaining notes are on the crystal's structure and ground state.", "The magnetic order is undecided, since the lowest states are too close to rank with confidence. DFT often gives a metal weak moments that the real one lacks, so this one's may not be real."]}, "run_times": {"this_property": ["r²SCAN single point with band energies, 8 runs (20 atoms, 288 k-points, spin-polarised): from 37 s (bands at 40 k-points) to 2.9 min (bands at 320 k-points) on 16 vCPUs (AMD EPYC), summing to 16 min.", "BoltzTraP2, band interpolation and Boltzmann transport, 4 runs (20 atoms, 34 bands): from 6 s (84 irreducible k-points) to 12 s (455 irreducible k-points) on 4 vCPUs (AMD EPYC), summing to 33 s.", "Together these used 4.4 vCPU-hours."]}}